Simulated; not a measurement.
{"formula": "LaCO", "space_group": "C2/m", "property": "phonon spectrum", "method": {"name": "harmonic phonons by finite displacements in r²SCAN", "program": "The DFT code for the forces and phonopy 4.13 for the interpolation, with our own scripts for the force constants and sums", "known_error": "In our tests of r²SCAN on insulators without moments, the highest optical frequency at Γ, without any longitudinal shift, was typically 1.3% from the measured one (91 crystals) and the entropy at 298 K 1.2% (62), with nine in ten within about 6 and 4%, but one soft polar mode was 30% too low."}, "notes": ["The force constants are from frozen waves at 14 distinct wavevectors, on a superlattice that is at least 16 Å across.", "The LO–TO splitting is from Born charges and ε∞ found by perturbation theory with r²SCAN.", "The sums over the modes are given whether or not the crystal survives to each temperature, and leave out anharmonicity and thermal expansion.", "An instability between the calculated wavevectors could be missed, as could a weak one to a uniform strain.", "The Debye temperature is that of a Debye spectrum with the same mean frequency, and can lie far from the usual one, which rests on the sound waves.", "The dispersion's lines are in the reciprocal axes of the conventional cell, and run from Γ up to the wave that doubles the primitive cell. A point with * is interpolated, which is least sure for the lowest branches, and can make a real mode imaginary. At ζ = 0 the longitudinal modes have their shift for that direction.", "Wavevectors q are in the reciprocal axes of the conventional cell.", "The remaining notes are on the crystal's structure and ground state.", "The gap in r²SCAN is typically 20 to 30% too narrow, by our tests."], "values": {"has_imaginary_modes": false, "highest_frequency_cm-1": 1923, "optical_frequencies_at_gamma_cm-1": [89, 102, 177, 205, 224, 225, 244, 270, 302, 310, 352, 363, 385, 431, 1921], "frequencies_at_zone_boundary_cm-1": {"q = (0, 0, 1/2)": [17, 46, 86, 86, 90, 155, 208, 224, 228, 255, 303, 315, 341, 350, 362, 385, 526, 1921], "q = (1, 0, 0)": [90, 109, 118, 128, 185, 190, 214, 217, 226, 242, 255, 266, 322, 332, 352, 459, 485, 1923], "q = (1, 0, 1/2)": [92, 102, 118, 125, 184, 192, 214, 236, 241, 244, 246, 253, 320, 321, 353, 455, 492, 1923], "q = (1/2, 1/2, 0)": [92, 108, 121, 130, 183, 194, 216, 226, 239, 242, 250, 272, 306, 332, 362, 449, 490, 1922], "q = (1/2, 1/2, 1/2)": [93, 98, 118, 127, 180, 193, 216, 231, 242, 244, 252, 269, 314, 326, 363, 454, 486, 1922]}, "dispersion_cm-1": {"(ζ, 0, 0)": {"ζ = 0": [0, 0, 0, 89, 102, 177, 205, 225, 237, 270, 270, 302, 352, 363, 385, 431, 490, 1921], "ζ = 1/4*": [32, 33, 65, 93, 117, 175, 207, 226, 237, 258, 272, 296, 344, 352, 378, 446, 489, 1922], "ζ = 1/2": [62, 64, 105, 118, 148, 174, 210, 231, 232, 240, 267, 281, 321, 352, 362, 463, 485, 1922], "ζ = 3/4*": [82, 92, 115, 135, 174, 183, 213, 222, 228, 238, 263, 265, 317, 344, 352, 464, 484, 1923], "ζ = 1": [90, 109, 118, 128, 185, 190, 214, 217, 226, 242, 255, 266, 322, 332, 352, 459, 485, 1923]}, "(0, ζ, 0)": {"ζ = 0": [0, 0, 0, 89, 102, 177, 205, 224, 244, 266, 270, 310, 352, 363, 385, 431, 483, 1921], "ζ = 1/4*": [42, 58, 102, 114, 140, 172, 215, 228, 242, 248, 274, 292, 316, 359, 371, 458, 478, 1922], "ζ = 1/2": [96, 113, 119, 153, 176, 184, 211, 222, 233, 242, 264, 270, 301, 328, 376, 466, 472, 1922], "ζ = 3/4*": [108, 119, 126, 155, 180, 180, 207, 228, 236, 237, 243, 267, 304, 320, 377, 471, 471, 1923], "ζ = 1": [90, 109, 118, 128, 185, 190, 214, 217, 226, 242, 255, 266, 322, 332, 352, 459, 485, 1923]}, "(0, 0, ζ)": {"ζ = 0": [0, 0, 0, 89, 102, 177, 205, 225, 228, 270, 302, 310, 334, 352, 363, 385, 526, 1921], "ζ = 1/8*": [12, 16, 29, 88, 100, 175, 205, 226, 228, 267, 302, 311, 335, 351, 363, 385, 526, 1921], "ζ = 1/4*": [18, 31, 56, 86, 97, 168, 204, 226, 228, 261, 303, 313, 338, 351, 363, 385, 526, 1922], "ζ = 3/8*": [18, 42, 77, 86, 92, 159, 206, 225, 228, 256, 303, 315, 340, 350, 362, 385, 526, 1922], "ζ = 1/2": [17, 46, 86, 86, 90, 155, 208, 224, 228, 255, 303, 315, 341, 350, 362, 385, 526, 1921]}}, "density_of_states": {"bin_width_cm-1": 100, "percent_of_modes": [10, 24, 34, 17, 10, 1, 0, 0, 0, 0, 0, 0, 0, 0, 0, 0, 0, 0, 0, 6]}, "mean_frequency_cm-1": 338, "mean_frequency_by_element_cm-1": {"La": 139, "C": 526, "O": 350}, "debye_temperature_of_the_mean_frequency_K": 649, "widest_gap_cm-1": 1395, "branch_groups": [{"branches": 17, "range_cm-1": [0, 526], "kinetic_energy_percent": {"La": 35, "O": 35, "C": 29}}, {"branches": 1, "range_cm-1": [1921, 1923], "kinetic_energy_percent": {"C": 100}}], "zero_point_energy_meV_per_atom": 62.9, "vibrational_free_energy_meV_per_atom": {"50 K": 63, "100 K": 61, "200 K": 48, "298 K": 27, "600 K": -75, "1000 K": -267}, "vibrational_entropy_J_per_K_mol_atoms": {"50 K": 1.7, "100 K": 6.5, "200 K": 16.6, "298 K": 24.3, "600 K": 39.7, "1000 K": 51.7}, "isochoric_heat_capacity_J_per_K_mol_atoms": {"50 K": 3.8, "100 K": 10.6, "200 K": 18.0, "298 K": 20.6, "600 K": 23.1, "1000 K": 24.0}, "isochoric_specific_heat_at_298_K_J_per_g_K": 0.371, "mean_on_site_force_constant_N_per_m": {"La": 191, "C": 474, "O": 124}, "rms_displacement_along_one_axis_at_298_K_Å": {"La": 0.076, "C": 0.112, "O": 0.091}, "rms_displacement_along_one_axis_at_0_K_Å": {"La": 0.033, "C": 0.072, "O": 0.059}, "rms_displacement_by_axis_at_298_K_Å": {"La": {"a": 0.072, "b": 0.075, "c": 0.081}, "C": {"a": 0.108, "b": 0.127, "c": 0.097}, "O": {"a": 0.087, "b": 0.092, "c": 0.095}}}, "structure": {"cell": {"a": 7.087, "b": 4.003, "c": 7.351, "beta": 95.47}, "sites": [["La", "4i", 0.184, 0, 0.2077], ["C", "4i", 0.4594, 0, 0.5718], ["O", "4i", 0.1524, 0, 0.8794]], "relaxed_in": "r²SCAN", "starting_structure": "a calculated one from the Materials Project"}, "ground_state": {"method": "r²SCAN", "program": "dft", "energy_above_hull_meV_per_atom": 34, "magnetic_order": "none"}, "notes_on_the_results": {"notes": ["The optical frequencies at Γ are without the shift of the longitudinal modes, which takes none above the highest.", "The zone's boundary is listed only where a wave doubles the cell. The softest mode there has 81% of its kinetic energy on La and 10% on O, and moves the atoms mostly along b."]}, "run_times": {"this_property": ["r²SCAN single point, 49 runs: from 11 s (6 atoms, 192 k-points) to 37 s (12 atoms, 96 k-points) on 4 vCPUs (AMD EPYC), summing to 20 min.", "r²SCAN single point, 58 runs (24 atoms, 48 k-points): 12 to 35 s each on 16 vCPUs, summing to 18 min.", "r²SCAN DFPT permittivity and Born charges with their ground state (6 atoms, 96 k-points, further k-points of its own for the field's response): 7 s on 16 vCPUs (AMD EPYC).", "phonopy, phonon spectrum and thermal properties from given force constants (6 atoms): 3 s on 4 vCPUs (AMD EPYC).", "phonopy, phonon density of states from given force constants (6 atoms): 2 s on 4 vCPUs (AMD EPYC).", "phonopy, phonon dispersion from given force constants (6 atoms): 1 s on 4 vCPUs (AMD EPYC).", "Together these used 6.1 vCPU-hours."]}}